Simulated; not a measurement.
{"series": "Core levels after a step on β-Si₃N₄(0001) with 6.0 NH₂ and 6.0 NH per nm²: M(C₅H₅)(NMe₂)₃ binds at N–H and loses NMe₂ as HNMe₂", "what_changes": "the central atom M", "about": "These values are gathered from the members' own records, and the series may have further members that aren't given here. A pair of members is compared in the methods that have both. The methods disagree on it if two put it in opposite orders, each by more than any stated margin, and it's otherwise too close to tell if one is within that margin. Signs are counted likewise. A percentage is null where the mean size is within the margin. Agreement between methods doesn't show that they're right.", "quantities": [{"quantity": "N 1s binding energy from the clean face's vacuum level, in eV", "methods_and_checks": ["Plane-wave PAW DFT in VASP 6.6.1, as the difference of total energies with and without a core hole, corrected on a surface for the hole's periodic images. Each functional takes the same structure, which r²SCAN+rVV10 in our DFT code relaxed, mostly from a learned potential's proposal. Each element's binding energies are tied to one measured line, so the functionals' agreement on their size shows little, and it's their changes between members that test them. The runs have a frozen core, and on our test molecules r²SCAN's 2p shifts of Al, Si, P and S were on average 6 to 7% larger than all-electron PySCF's, by up to 0.6 eV, and some metals' were off by as large a share or more. A small shift whose initial- and final-state parts nearly cancel can be off by a larger one. A member with unlike atoms of an element gives the sort that its note names. Unless the quantity names an element, that atom can be of another element from one member to the next, as the one that binds comes first. Outside metals each face has its own zero, its vacuum level, so a change of binding energy between faces includes that of their potentials, and spectra wouldn't show it as it stands. Members can differ in their site and coverage, and their own records have the known errors."], "members": [{"member": "Hf", "note": "1s of N in C9H17HfN2, bonded to 2 C and Hf; its sort is unchecked against measurements", "r²SCAN": 401.99, "HSE06": 402.01, "PBEsol": 402.16}, {"member": "Zr", "note": "1s of N in C9H17N2Zr, bonded to 2 C and Zr; its sort is unchecked against measurements", "r²SCAN": 401.86, "HSE06": 401.86, "PBEsol": 402.03}], "agreement": {"margin": 0.1, "all methods": {"on_each_member's_sign": {"agree": 2, "disagree": 0}, "on_each_pair's_order": {"agree": 1, "disagree": 0}}, "HSE06 against r²SCAN": {"on_each_member's_sign": {"agree": 2, "disagree": 0}, "on_each_pair's_order": {"agree": 1, "disagree": 0}, "mean_difference": 0.01, "mean_absolute_difference_as_percent_of_the_mean_size": 0.0, "mean_absolute_difference_in_changes_between_members_as_percent_of_their_mean_size": 15.4}, "PBEsol against r²SCAN": {"on_each_member's_sign": {"agree": 2, "disagree": 0}, "on_each_pair's_order": {"agree": 1, "disagree": 0}, "mean_difference": 0.17, "mean_absolute_difference_as_percent_of_the_mean_size": 0.0, "mean_absolute_difference_in_changes_between_members_as_percent_of_their_mean_size": 0.0}}}, {"quantity": "C 1s binding energy from the clean face's vacuum level, in eV", "methods_and_checks": ["Plane-wave PAW DFT in VASP 6.6.1, as the difference of total energies with and without a core hole, corrected on a surface for the hole's periodic images. Each functional takes the same structure, which r²SCAN+rVV10 in our DFT code relaxed, mostly from a learned potential's proposal. Each element's binding energies are tied to one measured line, so the functionals' agreement on their size shows little, and it's their changes between members that test them. The runs have a frozen core, and on our test molecules r²SCAN's 2p shifts of Al, Si, P and S were on average 6 to 7% larger than all-electron PySCF's, by up to 0.6 eV, and some metals' were off by as large a share or more. A small shift whose initial- and final-state parts nearly cancel can be off by a larger one. A member with unlike atoms of an element gives the sort that its note names. Unless the quantity names an element, that atom can be of another element from one member to the next, as the one that binds comes first. Outside metals each face has its own zero, its vacuum level, so a change of binding energy between faces includes that of their potentials, and spectra wouldn't show it as it stands. Members can differ in their site and coverage, and their own records have the known errors."], "members": [{"member": "Hf", "note": "1s of C in C9H17HfN2, bonded to H, 2 C and Hf; its sort is unchecked against measurements", "r²SCAN": 288.98, "HSE06": 289.08, "PBEsol": 289.03}, {"member": "Zr", "note": "1s of C in C9H17N2Zr, bonded to H, 2 C and Zr; its sort is unchecked against measurements", "r²SCAN": 288.95, "HSE06": 289.05, "PBEsol": 289.0}], "agreement": {"margin": 0.1, "all methods": {"on_each_member's_sign": {"agree": 2, "disagree": 0}, "on_each_pair's_order": {"agree": 0, "disagree": 0, "too_close_to_tell": 1}}, "HSE06 against r²SCAN": {"on_each_member's_sign": {"agree": 2, "disagree": 0}, "on_each_pair's_order": {"agree": 0, "disagree": 0, "too_close_to_tell": 1}, "mean_difference": 0.1, "mean_absolute_difference_as_percent_of_the_mean_size": 0.0, "mean_absolute_difference_in_changes_between_members_as_percent_of_their_mean_size": null}, "PBEsol against r²SCAN": {"on_each_member's_sign": {"agree": 2, "disagree": 0}, "on_each_pair's_order": {"agree": 0, "disagree": 0, "too_close_to_tell": 1}, "mean_difference": 0.05, "mean_absolute_difference_as_percent_of_the_mean_size": 0.0, "mean_absolute_difference_in_changes_between_members_as_percent_of_their_mean_size": null}}}, {"quantity": "shift from the substrate's own line, of a surface atom that the species has changed, in eV", "methods_and_checks": ["Plane-wave PAW DFT in VASP 6.6.1, as the difference of total energies with and without a core hole, corrected on a surface for the hole's periodic images. Each functional takes the same structure, which r²SCAN+rVV10 in our DFT code relaxed, mostly from a learned potential's proposal. Each element's binding energies are tied to one measured line, so the functionals' agreement on their size shows little, and it's their changes between members that test them. The runs have a frozen core, and on our test molecules r²SCAN's 2p shifts of Al, Si, P and S were on average 6 to 7% larger than all-electron PySCF's, by up to 0.6 eV, and some metals' were off by as large a share or more. A small shift whose initial- and final-state parts nearly cancel can be off by a larger one. A member with unlike atoms of an element gives the sort that its note names. Unless the quantity names an element, that atom can be of another element from one member to the next, as the one that binds comes first. Outside metals each face has its own zero, its vacuum level, so a change of binding energy between faces includes that of their potentials, and spectra wouldn't show it as it stands. Members can differ in their site and coverage, and their own records have the known errors."], "members": [{"member": "Hf", "note": "1s of surface N bonded to H and Si, and to Hf of the species; its sort is unchecked against measurements", "r²SCAN": 0.17, "HSE06": 0.17, "PBEsol": 0.16}, {"member": "Zr", "note": "1s of surface N bonded to H and Si, and to Zr of the species; its sort is unchecked against measurements", "r²SCAN": -0.18, "HSE06": -0.19, "PBEsol": -0.19}], "agreement": {"margin": 0.1, "all methods": {"on_each_member's_sign": {"agree": 2, "disagree": 0}, "on_each_pair's_order": {"agree": 1, "disagree": 0}}, "HSE06 against r²SCAN": {"on_each_member's_sign": {"agree": 2, "disagree": 0}, "on_each_pair's_order": {"agree": 1, "disagree": 0}, "mean_difference": -0.005, "mean_absolute_difference_as_percent_of_the_mean_size": 2.9, "mean_absolute_difference_in_changes_between_members_as_percent_of_their_mean_size": 2.9}, "PBEsol against r²SCAN": {"on_each_member's_sign": {"agree": 2, "disagree": 0}, "on_each_pair's_order": {"agree": 1, "disagree": 0}, "mean_difference": -0.01, "mean_absolute_difference_as_percent_of_the_mean_size": 5.7, "mean_absolute_difference_in_changes_between_members_as_percent_of_their_mean_size": 0.0}}}]}